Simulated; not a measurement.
{"material": "amorphous SiO₂/largely crystalline HfO₂ with an oxide layer of 50% La and 50% W, at 10.9×10¹⁴ cations/cm²", "family": "thinner and thicker dipole layers between amorphous silica and largely crystalline hafnia", "design": {"dopant": "W", "codopant": "La", "share": 50, "cations": 12}, "added_cations_1e14_per_cm2": {"La": 5.44, "W": 5.44}, "method": "Learned potentials made this structure. NEP89 quenched the two films, and PET-MAD relaxed them, and then, with every mass set to 25 u, melted the middle of the stack at 5000 K, held it at 3200 K for 4.5 ps, cooled it to 1400 K in 9 ps and then to 100 K, and relaxed it. r²SCAN at 500 eV (PAW, Γ point, dipole correction) then relaxed it for up to 12 steps, towards 0.12 eV/Å. Atoms tagged 0 stayed where the potentials put them, and those tagged 2 moved as one body. The undoped stacks' and crystalline oxides' values were calculated beforehand in the DFT code, with the same PAW files. A threshold shift is the vacuum step of a blank, which is the same stack with a layer of HfO₂, less this stack's. The blank's layer has as many cations as this one. What HSE06 adds to the blank is taken from a blank with eight. No cell was tested for whether bonds still join the silica to the hafnia.", "check_against_measurements": "At this dose the method failed its check. With La, Al and Y, mean shifts from the blank were 0.37 V off, where predicting no shift gives 0.29, though the three came out in the measured order. From the stack with no layer, which wasn't the check's zero, they were 0.20 V off. The measured values were interpolated or scaled from other doses, and the other elements and quantities are unchecked at this one. Measured with La alone, in other stacks: −55 mV for each 10¹⁴/cm² (Suarez-Segovia et al., IEEE Electron Device Letters), and −0.35 V from a cap of unknown dose (Sato et al., VLSI Symposium 2008). No measured shift was compared for W.", "limits": "There is no silicon channel, gate metal or fixed charge, and the layer was put at the interface by hand. The potentials have no explicit long-range electrostatics. PET-MAD's energies favour large dipoles more than r²SCAN's do, so it probably exaggerates differences between layers. The slab's free faces can set its gap. The melt's height is fixed by an assumed volume for each oxide, which the added thickness mostly repeats.", "note": "This is one small glass. Its step scatters from glass to glass by 0.6 to 1.2 V, depending on the layer, so only the mean of many is a prediction. A state's shares are as the DFT code divides it among the atoms, and another division would give other shares.", "zero_of_the_shifts": "The blank only adds HfO₂ to HfO₂, which should shift nothing, yet its vacuum step lies 0.41 ± 0.05 V from that of the stack with no layer, for an unknown cause. So the zero of these shifts is unsure by about that much, and those from the blank were mostly more negative than the measured ones.", "threshold_shift_of_all_cells_V": {"mean": -0.725, "standard_error": 0.071, "cells": 125, "mean_from_the_stack_with_no_layer": -0.318}, "r2SCAN": {"vacuum_step_hafnia_less_silica_eV": -2.0, "slab_gap_eV": 2.644, "highest_filled_state_shares": {"O": 0.95, "Si": 0.04, "Hf": 0.0, "La": 0.02, "W": 0.0}, "lowest_empty_state_shares": {"O": 0.39, "Si": 0.0, "Hf": 0.03, "La": 0.01, "W": 0.58}, "threshold_shift_V": 0.344, "largest_force_left_eV_per_angstrom": 0.137, "dopants": {"La": {"effective_coordination_number": 5.14, "oxygen_bond_angstrom": 2.399, "share_of_its_oxygens_on_Si": 0.28, "share_of_its_oxygens_on_Hf": 0.34}, "W": {"effective_coordination_number": 4.12, "oxygen_bond_angstrom": 1.804, "share_of_its_oxygens_on_Si": 0.0, "share_of_its_oxygens_on_Hf": 0.3}}, "Si_O_Si_bridges": 44, "oxygens_on_one_Si": 8, "O_O_bonds": 0}, "structure_from_the_learned_potentials": {"cell_angstrom": [10.5, 10.5, 32.0], "elements": "O Si O O Si O O O O O O O Si Si O O Si Si O O Si O O O O O O Si Si O Si Si O Si Si Si O Si O O O Si Si O O O O O Si Si O O Si Si O O O O O O Si O O O O Si O O O O Si O O O O Hf O O Hf O O O O O O O Hf O O O O O O Hf O O O O Hf O O O Hf Hf O O Hf Hf O O O O O O O O Hf O Hf O Hf Hf O Hf O Hf O Hf O Hf Hf O Hf O O Hf O Hf Hf O O Hf O Hf La O O O O O O O O O O O La O O O La W O O O O La W O W W W O O O La O O O W La O O", "tags": "111010100010011100000100100111111011000101011111000100100001010010110010122222112211112221212122112212111122211111121222122221212111212122211211111111111111111111111111111111111111111", "positions_angstrom": [[2.5, 5.238, 10.586], [0.518, 0.535, 12.21], [9.022, 5.665, 11.618], [10.174, 3.996, 5.28], [8.304, 1.609, 11.397], [6.128, 1.006, 5.757], [5.552, 1.223, 10.177], [4.032, 7.667, 8.381], [0.287, 7.834, 7.595], [8.171, 8.088, 7.945], [7.018, 1.621, 12.347], [9.475, 1.37, 5.671], [5.433, 10.312, 6.652], [3.536, 4.366, 9.644], [10.004, 8.464, 9.938], [3.23, 3.027, 12.82], [9.619, 8.668, 8.345], [2.504, 10.096, 6.913], [2.319, 4.42, 5.658], [2.261, 8.677, 6.111], [0.765, 8.012, 6.051], [6.888, 6.788, 10.036], [1.303, 0.606, 6.54], [10.314, 9.224, 5.44], [4.95, 7.148, 11.685], [5.412, 8.695, 6.334], [7.575, 3.194, 5.581], [1.767, 5.538, 12.02], [5.009, 0.044, 11.14], [4.989, 4.983, 10.005], [5.345, 8.283, 12.821], [9.826, 4.334, 11.34], [10.338, 4.164, 9.815], [4.936, 7.294, 7.076], [5.821, 5.971, 10.994], [2.936, 2.085, 11.521], [6.409, 2.52, 7.884], [6.594, 1.3, 8.945], [6.242, 6.45, 7.524], [3.369, 2.837, 10.153], [8.523, 5.543, 8.503], [0.781, 8.223, 10.958], [10.264, 0.127, 6.324], [7.994, 1.403, 9.772], [0.681, 4.318, 12.293], [1.898, 8.587, 17.444], [6.388, 5.065, 12.228], [5.93, 9.651, 12.117], [9.132, 2.937, 5.988], [0.816, 5.0, 5.912], [6.099, 10.469, 8.135], [1.441, 1.51, 11.263], [6.217, 2.586, 6.258], [9.75, 4.507, 8.377], [6.513, 7.71, 13.766], [9.269, 3.171, 7.592], [0.504, 5.069, 7.51], [4.152, 6.164, 6.2], [0.719, 6.55, 5.347], [4.331, 9.409, 10.25], [3.755, 4.588, 6.431], [2.577, 5.65, 13.406], [2.544, 9.824, 8.505], [3.454, 4.271, 7.995], [2.113, 7.931, 10.115], [7.463, 6.754, 8.516], [3.888, 0.838, 11.98], [8.967, 3.049, 11.719], [3.888, 0.28, 6.511], [4.923, 3.544, 5.932], [3.274, 8.684, 9.349], [9.679, 10.195, 7.787], [1.318, 3.894, 22.581], [2.693, 2.397, 24.7], [10.467, 2.389, 24.895], [4.097, 7.638, 25.19], [2.725, 0.64, 26.651], [7.977, 0.64, 26.652], [2.44, 1.858, 18.931], [4.605, 7.701, 19.05], [10.461, 5.885, 24.9], [7.971, 4.139, 26.666], [1.394, 0.656, 22.106], [9.594, 9.499, 21.392], [6.715, 0.451, 22.225], [8.191, 2.409, 16.824], [9.344, 4.136, 25.191], [2.721, 4.137, 26.661], [0.286, 0.634, 26.71], [7.082, 9.024, 20.121], [2.684, 5.883, 24.703], [8.555, 4.188, 22.889], [7.934, 5.883, 24.705], [7.759, 6.066, 22.575], [7.944, 2.399, 24.705], [10.467, 9.383, 24.892], [5.724, 5.627, 17.155], [1.32, 7.586, 22.92], [1.434, 2.388, 26.283], [7.974, 7.636, 26.656], [9.599, 8.092, 19.231], [5.532, 7.643, 26.72], [5.043, 7.509, 21.381], [10.403, 0.78, 20.709], [6.169, 5.687, 21.326], [8.871, 6.284, 20.983], [4.097, 4.14, 25.19], [6.686, 2.391, 26.288], [5.213, 9.388, 24.899], [6.265, 2.876, 21.304], [9.078, 0.711, 23.149], [3.526, 2.367, 20.67], [9.126, 7.609, 23.088], [3.913, 4.021, 22.902], [1.661, 8.705, 20.757], [0.282, 7.637, 26.715], [4.786, 4.21, 21.004], [5.537, 0.64, 26.713], [9.349, 7.634, 25.188], [5.53, 4.139, 26.719], [7.985, 9.468, 22.621], [4.103, 0.641, 25.187], [2.722, 7.636, 26.658], [6.681, 5.888, 26.291], [5.218, 2.392, 24.898], [7.802, 2.266, 22.574], [5.21, 5.891, 24.904], [2.623, 9.373, 22.571], [2.691, 9.387, 24.702], [2.206, 5.721, 22.554], [10.447, 7.605, 21.382], [8.949, 0.324, 19.235], [1.433, 9.384, 26.283], [1.268, 0.145, 19.125], [7.943, 9.387, 24.703], [2.555, 2.313, 22.587], [0.279, 4.135, 26.717], [9.354, 0.636, 25.185], [6.684, 9.388, 26.285], [3.791, 0.324, 18.734], [4.323, 4.42, 19.032], [1.43, 5.883, 26.287], [3.66, 6.002, 21.177], [2.786, 9.174, 19.226], [8.14, 6.28, 13.535], [3.743, 0.612, 23.091], [6.614, 7.881, 22.579], [9.045, 2.231, 21.03], [0.795, 1.075, 13.698], [5.474, 2.563, 17.786], [3.077, 5.764, 16.796], [6.755, 0.056, 17.883], [3.932, 7.765, 23.039], [0.832, 6.913, 11.938], [0.873, 2.511, 19.91], [1.366, 0.846, 16.481], [5.756, 3.093, 13.385], [7.236, 8.0, 17.59], [3.966, 8.586, 13.6], [10.447, 3.58, 15.779], [2.646, 7.42, 14.791], [5.563, 7.356, 17.521], [0.76, 8.99, 15.037], [4.098, 9.346, 20.972], [7.61, 4.301, 15.014], [4.666, 8.143, 16.279], [5.615, 0.745, 20.243], [8.988, 4.466, 16.244], [0.966, 5.915, 20.917], [4.017, 4.332, 17.176], [6.647, 1.572, 16.875], [8.332, 9.213, 18.786], [6.046, 1.364, 15.247], [9.436, 6.083, 15.668], [4.454, 3.763, 15.528], [9.892, 4.324, 20.252], [8.923, 4.69, 18.036], [9.447, 9.613, 17.051], [2.621, 3.104, 17.362], [0.69, 9.721, 16.616], [1.799, 2.788, 14.639], [0.954, 9.482, 11.952], [9.461, 0.536, 11.761]]}, "structure_after_r2SCAN": {"cell_angstrom": [10.5, 10.5, 32.0], "elements": "O Si O O Si O O O O O O O Si Si O O Si Si O O Si O O O O O O Si Si O Si Si O Si Si Si O Si O O O Si Si O O O O O Si Si O O Si Si O O O O O O Si O O O O Si O O O O Si O O O O Hf O O Hf O O O O O O O Hf O O O O O O Hf O O O O Hf O O O Hf Hf O O Hf Hf O O O O O O O O Hf O Hf O Hf Hf O Hf O Hf O Hf O Hf Hf O Hf O O Hf O Hf Hf O O Hf O Hf La O O O O O O O O O O O La O O O La W O O O O La W O W W W O O O La O O O W La O O", "tags": "111010100010011100000100100111111011000101011111000100100001010010110010122222112211112221212122112212111122211111121222122221212111212122211211111111111111111111111111111111111111111", "positions_angstrom": [[2.422, 5.242, 10.553], [0.433, 0.568, 12.193], [8.952, 5.728, 11.635], [10.174, 3.996, 5.28], [8.21, 1.639, 11.435], [6.128, 1.006, 5.757], [5.522, 1.267, 10.16], [4.032, 7.667, 8.381], [0.287, 7.834, 7.595], [8.171, 8.088, 7.945], [6.901, 1.67, 12.348], [9.475, 1.37, 5.671], [5.433, 10.312, 6.652], [3.471, 4.365, 9.62], [10.01, 8.483, 9.937], [3.056, 3.061, 12.662], [9.619, 8.668, 8.345], [2.504, 10.096, 6.913], [2.319, 4.42, 5.658], [2.261, 8.677, 6.111], [0.765, 8.012, 6.051], [6.849, 6.807, 10.022], [1.303, 0.606, 6.54], [10.314, 9.224, 5.44], [4.862, 7.196, 11.609], [5.412, 8.695, 6.334], [7.575, 3.194, 5.581], [1.705, 5.54, 11.983], [4.969, 0.088, 11.122], [4.911, 4.991, 9.999], [5.116, 8.319, 12.796], [9.71, 4.38, 11.338], [10.284, 4.184, 9.84], [4.936, 7.294, 7.076], [5.739, 6.019, 10.938], [2.795, 2.061, 11.41], [6.409, 2.52, 7.884], [6.594, 1.3, 8.945], [6.242, 6.45, 7.524], [3.264, 2.826, 10.066], [8.523, 5.543, 8.503], [0.772, 8.266, 10.96], [10.264, 0.127, 6.324], [7.969, 1.394, 9.805], [0.58, 4.354, 12.28], [1.284, 8.611, 17.187], [6.301, 5.126, 12.173], [5.805, 9.687, 12.176], [9.132, 2.937, 5.988], [0.816, 5.0, 5.912], [6.099, 10.469, 8.135], [1.311, 1.465, 11.131], [6.217, 2.586, 6.258], [9.75, 4.507, 8.377], [6.147, 7.727, 13.877], [9.269, 3.171, 7.592], [0.504, 5.069, 7.51], [4.152, 6.164, 6.2], [0.719, 6.55, 5.347], [4.406, 9.437, 10.174], [3.755, 4.588, 6.431], [2.455, 5.646, 13.402], [2.544, 9.824, 8.505], [3.454, 4.271, 7.995], [2.148, 8.004, 10.189], [7.463, 6.754, 8.516], [3.768, 0.846, 11.881], [8.869, 3.091, 11.724], [3.888, 0.28, 6.511], [4.923, 3.544, 5.932], [3.298, 8.702, 9.346], [9.679, 10.195, 7.787], [0.592, 3.992, 22.177], [1.894, 2.493, 24.416], [9.669, 2.485, 24.61], [3.298, 7.734, 24.906], [1.927, 0.736, 26.367], [7.178, 0.737, 26.367], [1.622, 1.806, 18.383], [4.009, 7.819, 18.788], [9.662, 5.981, 24.615], [7.172, 4.236, 26.381], [0.686, 0.749, 21.796], [8.876, 9.605, 21.13], [5.988, 0.568, 21.921], [7.571, 2.44, 16.643], [8.545, 4.232, 24.906], [1.922, 4.233, 26.376], [-0.512, 0.73, 26.425], [6.446, 9.099, 19.92], [1.886, 5.979, 24.419], [7.856, 4.281, 22.652], [7.136, 5.979, 24.42], [7.039, 6.148, 22.283], [7.145, 2.495, 24.42], [9.669, 9.48, 24.607], [5.141, 5.84, 16.851], [0.561, 7.681, 22.675], [0.636, 2.484, 25.998], [7.175, 7.732, 26.371], [8.966, 8.206, 18.994], [4.734, 7.739, 26.436], [4.326, 7.581, 21.129], [9.701, 0.853, 20.391], [5.435, 5.77, 21.111], [8.178, 6.347, 20.715], [3.298, 4.236, 24.905], [5.887, 2.487, 26.003], [4.415, 9.484, 24.614], [5.562, 2.991, 21.031], [8.31, 0.787, 22.885], [2.822, 2.514, 20.344], [8.368, 7.715, 22.807], [3.158, 4.131, 22.637], [0.954, 8.792, 20.524], [-0.516, 7.733, 26.431], [4.061, 4.293, 20.713], [4.738, 0.736, 26.428], [8.55, 7.73, 24.903], [4.731, 4.236, 26.434], [7.225, 9.564, 22.312], [3.304, 0.737, 24.902], [1.923, 7.732, 26.373], [5.882, 5.985, 26.006], [4.42, 2.488, 24.613], [7.091, 2.365, 22.282], [4.412, 5.987, 24.62], [1.889, 9.472, 22.292], [1.893, 9.483, 24.418], [1.497, 5.842, 22.261], [9.711, 7.709, 21.123], [8.217, 0.464, 18.971], [0.635, 9.48, 25.998], [0.49, 0.056, 18.784], [7.145, 9.483, 24.418], [1.85, 2.413, 22.241], [-0.519, 4.231, 26.432], [8.555, 0.732, 24.9], [5.885, 9.484, 26.0], [3.035, 0.357, 18.489], [3.84, 4.675, 18.753], [0.631, 5.98, 26.002], [2.937, 6.095, 20.873], [2.106, 9.173, 18.992], [7.889, 6.408, 13.484], [3.005, 0.717, 22.804], [5.868, 7.965, 22.336], [8.402, 2.326, 20.801], [0.803, 1.189, 13.619], [4.878, 2.569, 17.684], [2.498, 5.908, 16.451], [6.063, 0.055, 17.664], [3.16, 7.818, 22.762], [0.817, 6.953, 11.951], [0.183, 2.495, 19.514], [0.898, 1.033, 16.493], [5.516, 3.164, 13.271], [6.702, 8.105, 17.324], [3.639, 8.642, 13.353], [9.94, 3.304, 15.567], [2.122, 7.673, 14.466], [4.982, 7.555, 17.249], [0.219, 9.291, 14.877], [3.388, 9.422, 20.727], [7.217, 4.381, 14.843], [4.044, 8.369, 16.056], [4.834, 0.898, 19.973], [8.62, 4.372, 16.039], [0.298, 6.079, 20.624], [3.474, 4.534, 16.933], [6.024, 1.608, 16.706], [7.668, 9.308, 18.572], [5.405, 1.411, 15.081], [9.275, 5.93, 15.446], [4.027, 3.86, 15.364], [9.331, 4.387, 20.062], [8.533, 4.649, 17.815], [8.872, 9.751, 16.846], [2.074, 3.331, 17.137], [0.123, 9.889, 16.507], [1.527, 3.116, 14.417], [0.854, 9.49, 12.013], [9.35, 0.563, 11.853]]}, "run_times": ["melt and quench of 2 cells with the learned potential PET-MAD, 64 runs (183 atoms): 2,870 to 6,989 s each on 4 vCPUs (AMD EPYC, Intel Xeon).", "r²SCAN relaxation, 127 runs (183 atoms): 169 to 1,057 s each on 16 vCPUs (AMD EPYC, Intel Xeon).", "HSE06 single point, 3 runs (183 atoms): 567 to 1,254 s each on 16 vCPUs (AMD EPYC, Intel Xeon)."]}